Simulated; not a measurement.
{"formula": "ScAlO3", "space_group": "Pnma", "property": "relaxed structure and ground state", "method": {"name": "BLYP", "program": "dft", "in_general": "The crystal is relaxed with density functional theory in a plane-wave PAW code, using BLYP, a GGA functional, with spin. DFT starts from a learned potential's guess (PET-MAD or PET-OMat) where that lies near the starting structure, and from the starting structure too where the guess goes far. A few collinear magnetic orders are tried wherever a moment survives, and the relaxation keeps the starting symmetry unless such an order lowers it. All this is at 0 K, for perfectly ordered crystals, without zero-point energy, spin–orbit coupling, a Hubbard U or long-range dispersion forces."}, "values": {"volume_Å3_per_atom": 9.75, "density_g_per_cm3": 4.08, "formation_energy_eV_per_atom": -3.388, "band_gap_eV": 4.61, "least_direct_gap_eV": 4.67, "magnetic_order": "none"}, "structure": {"cell": {"a": 5.283, "b": 7.381, "c": 5.003}, "sites": [["Sc", "4c", 0.0663, 0.25, 0.4778], ["Al", "4a", 0, 0, 0], ["O", "4c", 0.4527, 0.25, 0.624], ["O", "8d", 0.196, 0.5636, 0.6939]], "relaxed_in": "BLYP", "starting_structure": "a measured one from the Crystallography Open Database", "before_relaxation": {"space_group": "Pnma", "cell": {"a": 5.231, "b": 7.2, "c": 4.936}, "sites": [["Sc", "4c", 0.0701, 0.25, 0.4794], ["Al", "4a", 0, 0, 0], ["O", "4c", 0.455, 0.25, 0.6201], ["O", "8d", 0.1941, 0.5611, 0.6909]]}}, "measured": ["Measured at 293 K: a = 5.231 Å, b = 7.200 Å and c = 4.936 Å (Yamanaka et al., Journal of Mineralogical and Petrological Sciences 95, 182, 2000; COD 1544886). The relaxed volume is 4.9% larger. In the measured cell, the relaxed fractional coordinates put every atom within 0.03 Å of its measured place."], "notes_on_the_results": {"notes": ["Relaxed ScAlO₃: space group Pnma, 20 atoms in the primitive cell, 9.75 Å³ per atom, 4.08 g/cm³", "Neighbours: Sc has 8 O (6 at 2.08 to 2.34 and 2 at 2.65 Å) [1 more O at 3.07 Å]. Al has 6 O (2 at 1.91, 2 at 1.93 and 2 at 1.96 Å) [AlO₆ octahedron]. O1 has 2 Al at 1.96 Å and 2 Sc at 2.08 and 2.17 Å. O2 has 2 Al at 1.91 and 1.93 Å (143° apart) and 3 Sc (1 at 2.13, 1 at 2.34 and 1 at 2.65 Å). The shortest Sc–Al distance is 2.94 Å, Sc–Sc 3.49 Å and Al–Al 3.64 Å.", "Formation energy: −3.388 eV per atom, from hcp Sc (space group P6_3/mmc), fcc Al (space group Fm-3m) and O₂ molecules.", "Magnetism: no moments survive from a start with parallel spins.", "Band gap (BLYP): 4.61 eV, indirect, from Γ to a point near k = (0, 0, 0.43). The least direct gap is 4.67 eV, at Γ. Here k is in the reciprocal axes of the conventional cell."]}, "run_times": {"this_calculation": ["BLYP single point, 2 runs (20 atoms): 7 s (200 k-points) and 11 s (72 k-points, spin-polarised) on 4 vCPUs (AMD EPYC).", "BLYP relaxation (20 atoms, 72 k-points, 8 steps): 27 s on 4 vCPUs (AMD EPYC).", "BLYP single point with band energies (20 atoms, 75 k-points, bands at 91 k-points): 6 s on 16 vCPUs (Intel Xeon).", "BLYP single point with band energies (20 atoms, 75 k-points, bands at 17 k-points): 6 s on 4 vCPUs (AMD EPYC).", "Together these used 5.0 vCPU-minutes."]}}